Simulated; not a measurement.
{"formula": "TlVAsI6", "space_group": "P312", "property": "Bader charges", "method": {"name": "r²SCAN+U+rVV10 (U = 1 eV on V), with Bader's analysis of the density", "program": "our DFT code", "known_error": "In our tests on over 100 crystals, our DFT code's and VASP's mean charges of an element differed by 0.01 e in the median, and by about 0.3 e at most, in perchlorates, where our DFT code's match a calculation with all the electrons."}, "notes": ["A Bader charge is not an oxidation state: in a salt it's usually smaller, and in an alloy it also counts how the atoms share the space.", "Our own script averages the atoms' charges, and gives any maximum of the density on a bond between two like atoms of a non-metal or metalloid to those atoms.", "The values leave out spin–orbit coupling.", "The remaining notes are on the crystal's structure and ground state.", "In our tests on five chlorides and bromides, the gap in r²SCAN with a U was up to 1.5 eV too narrow.", "With spin–orbit coupling a gap in r²SCAN+U+rVV10 is usually too narrow, so it needn't be nearer the real one than the gap without.", "r²SCAN+U+rVV10 can choose the wrong magnetic order, or give one to a crystal that really has none."], "caution": "The crystal's structure or ground state is in some doubt; see the notes after the results.", "values": {"mean_charges_e": {"Tl": 0.61, "V": 1.23, "As": 0.66, "I": -0.42}, "mean_basin_volumes_Å3": {"Tl": 32.6, "V": 13.3, "As": 18.5, "I": 46.5}}, "structure": {"cell": {"a": 7.361, "c": 7.405}, "sites": [["Tl", "1a", 0, 0, 0], ["V", "1d", "1/3", "2/3", 0.5], ["As", "1f", "2/3", "1/3", 0.5], ["I", "6l", 0.0021, 0.3688, 0.7229]], "relaxed_in": "r²SCAN+U+rVV10 (U = 1 eV on V)", "starting_structure": "a calculated one from the Alexandria database"}, "ground_state": {"method": "r²SCAN+U+rVV10", "program": "our DFT code", "energy_above_hull_meV_per_atom": 49, "magnetic_order": "antiferromagnetic"}, "notes_on_the_results": {"notes": ["The remaining notes are on the crystal's structure and ground state.", "The spins lie 7.4 Å or more apart and hardly couple, so they would be paramagnetic at all but the lowest temperatures.", "The ground state's band edges weren't searched for again with spin–orbit coupling, so its gap with that may be too wide."]}, "run_times": {"this_property": ["Our DFT code, r²SCAN+U+rVV10 single point with Bader charges (18 atoms, 96 k-points, spin-polarised): 2.9 min on 16 vCPUs (Intel Xeon)."]}}